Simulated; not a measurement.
{"film": "amorphous In–Ga–Zn oxide (In:Ga:Zn = 2:1:1)", "defect": "an oxygen vacancy", "method": "Plane-wave PAW DFT in VASP 6.6.1, with the potentials In_d, Ga_d_GW, Zn, O and H, at 450 eV, in a periodic amorphous cell of about 72 metal atoms, made self-consistent at the one k-point (¼, ¼, ¼). Each run begins with a rough one in PBEsol, which in a charged cell gives a BRMIX warning, as it starts from neutral atoms. Every run is a single point at a structure that r²SCAN relaxed in our DFT code, in a cell that a learned potential had quenched. A defect's structure is a minimum from a search about one site. It needn't be the lowest there, nor its charge the stable one. The cell has one defect for about 100 O, and a uniform background cancels any charge. Its O are matched to the perfect film's by the least movement, which also names any vacant site, and a distance from the defect is from the nearest of that site and its H. r²SCAN and LAK are meta-GGAs, and HSE06 is a screened hybrid. A shift is a core electron's binding energy, as XPS sees it, less its element's mean in the perfect cell. An initial-state shift has no hole, and is that of the depth of r²SCAN's 1s level, for the metals too. A shift with the hole comes from the cost in total energy of taking an electron from one atom's O 1s, In 3d, Ga 2p or Zn 2p shell and out of the cell, while the valence electrons relax, without spin, and the atoms and the other core electrons are held. That cost less the 1s level's depth is set against its mean over eight O, or two atoms of that metal, drawn at random from the perfect cell, and the difference is added to the initial-state shift. A defect's cell is aligned with the perfect one on the levels of the half of the atoms that lie furthest from the defect. The atoms described are any hydroxyl's O, the nearest metal to any H on metal and, where electrons are trapped, the nearby metal or pair of metals whose spheres gain most s electrons in r²SCAN. Beside an H, those must also match the metals that hold the electrons in our DFT code. If that leaves no O or no metal, the most changed one is added, which is that within 4 Å whose 1s level the defect moves most, up or down. In, Ga and Zn count as bonded to O within 2.65, 2.35 and 2.5 Å, and to H within 2.45, 2.2 and 2.25, and H to O within 1.3.", "film's_making": "The film is modelled by 8 cubic, periodic and stoichiometric cells of 171 atoms, with no surface and no hydrogen of their own. A learned potential cooled each from a melt, at 10 K/ps from 1,900 to 700 K, at no pressure. r²SCAN relaxed the cells to zero pressure, though a cube keeps a shear stress of about 1 GPa, and aged them: it put a vacancy (neutral, and +2) or a proton at each O, or a hydride beside each metal atom, relaxed, undid that and relaxed again, and kept any form that was over 0.04 eV lower with no O–O or metal–metal bond. A wider search can still find lower ones. A sputtered or ALD film isn't made so, and its structure may differ.", "known_errors": "An initial-state shift can have the wrong sign beside a defect: in our first 450 or so defects, r²SCAN's hole added 0.4 to 1.0 eV at a hydroxyl, and took 0.3 to 1.0 eV from a metal with trapped electrons, 0.2 ± 0.1 from a hydride's metal and 0.1 ± 0.2 from an O beside a vacancy. Beside a charged defect that was alone, with no free carriers, the shifts would be roughly 0.2 eV higher for each positive charge and lower for each negative one, which can be 100% of them, and that isn't added. The few drawn atoms leave the zero of the shifts with a hole unsure by about 0.04 eV, or 8% of a shift of 0.5 eV. In five defects' cells, a cutoff of 600 eV or four k-points moved r²SCAN's shifts by at most 0.01 eV, or 2% of their mean size. Between gases, such shifts were within about 5% of those of PySCF with all electrons, though each metal had only two or three gases. No larger cell was tried, and no second code has repeated a film.", "lab_check": "Against hydroxyls' measured O 1s shifts in eight crystalline hydroxides and oxyhydroxides, r²SCAN's were 14% (0.16 eV) off on average, mostly too small, which passes our bar of 25%. LAK's and HSE06's were 12% off. In amorphous InGaZnO₄, ZnGa₂O₄ and ZnAl₂O₄, seven separations of O 1s from a metal's line, less the same in that metal's own oxide, were 92% (0.23 eV) off in r²SCAN, which misses that bar, though the sources themselves scatter by 0.1 to 0.3 eV. The shifts of metal–metal bonds in GaSe and InSe had the right sign and were 33% too small, but are too few for a test. No shift at a vacancy or a hydride was checked.", "series": "XPS shifts: oxygen vacancies in amorphous In–Ga–Zn oxide (In:Ga:Zn = 2:1:1)", "cell": {"name": "cell 7, site 160", "atoms_with_no_defect": "In36 Ga18 Zn18 O99", "side_Å": 13.11, "film's_density_g/cm³": 6.1}, "charge": "0", "metals_about_the_vacant_site_in_the_perfect_film": "Ga2Zn", "atoms_within_4_Å_of_the_defect_or_described_below,_by_their_numbers_in_this_cell,_xyz_in_Å": "the vacant site: 0.00 0.00 0.00; Ga 37: -0.53 1.26 0.42; Ga 42: 1.45 -0.45 0.14; Zn 65: -0.89 -1.51 1.07; O 145: -1.27 0.79 -1.83; O 143: 0.76 -2.27 -0.11; O 122: -1.85 0.40 1.66; Ga 41: -1.76 -0.96 -1.89; O 141: -2.14 -1.77 -0.30; O 123: 1.37 2.05 -1.46; O 130: 2.40 -0.13 1.70; O 101: 0.87 2.57 1.17; O 127: 0.00 -1.59 2.71; O 147: -1.67 2.70 -0.01; O 139: 3.03 -0.32 -0.93; O 168: -0.37 -1.68 -2.86; Ga 46: 0.65 -3.10 -1.95; In 6: 0.18 2.04 -3.13; Ga 45: 1.24 3.57 -0.44; In 22: -1.30 -0.18 3.69; Zn 62: 3.06 1.37 -2.13", "about_this_form": ["In r²SCAN this form's highest filled level lies 0.3 to 0.7 eV under the conduction edge. "], "atoms": [{"line": "O 1s of atom 145", "is": "the most changed O within 4 Å", "neighbours_(and_how_many_O_each_metal_has)": "Ga at 1.82 Å (4 O), In at 2.13 Å (6 O), In at 2.31 Å (5 O)", "from_the_defect_Å": 2.36, "in_the_perfect_film": "Ga at 1.80 Å (4 O), In at 2.09 Å (6 O), In at 2.19 Å (5 O)", "moved_from_there_Å": 0.48, "initial-state_shift_in_r²SCAN_eV": 0.18, "of_which_the_change_from_the_perfect_film_eV": 0.5, "shift_with_the_hole_eV": {"r²SCAN": 0.1, "LAK": 0.11, "HSE06": 0.1}}, {"line": "Ga 2p of atom 42", "is": "a metal with a share of the trapped electrons", "neighbours": "O at 1.86, 1.91 and 1.97 Å; nearest metal Ga at 2.63 Å", "from_the_defect_Å": 1.52, "in_the_perfect_film": "O at 1.83, 1.84, 1.85 and 1.90 Å; nearest metal Zn at 2.79 Å", "moved_from_there_Å": 0.36, "s_electrons_gained_in_r²SCAN": 0.08, "initial-state_shift_in_r²SCAN_eV": 0.28, "of_which_the_change_from_the_perfect_film_eV": 0.17, "shift_with_the_hole_eV": {"r²SCAN": -0.31, "LAK": -0.34, "HSE06": -0.33}}, {"line": "Ga 2p of atom 37", "is": "a metal with a share of the trapped electrons", "neighbours": "O at 1.89, 2.01 and 2.06 Å; nearest metal Ga at 2.63 Å", "from_the_defect_Å": 1.43, "in_the_perfect_film": "O at 1.83, 1.83, 1.89 and 1.92 Å; nearest metal Zn at 3.01 Å", "moved_from_there_Å": 0.47, "s_electrons_gained_in_r²SCAN": 0.08, "initial-state_shift_in_r²SCAN_eV": 0.52, "of_which_the_change_from_the_perfect_film_eV": 0.23, "shift_with_the_hole_eV": {"r²SCAN": -0.07, "LAK": -0.03, "HSE06": -0.09}}], "other_atoms_within_4_Å": {"columns": "the atom (and its neighbours), its distance from the defect in Å, its initial-state shift in r²SCAN, and the change in that from the perfect film, in eV", "rows": ["Zn 65 (4 O, was 5 O) 2.05 0.69 0.40", "O 143 (InGa2Zn) 2.40 0.41 0.06", "O 122 (In2GaZn) 2.51 0.34 0.08", "Ga 41 (4 O) 2.76 0.17 0.14", "O 141 (InGaZn) 2.79 0.38 -0.01", "O 123 (InGaZn) 2.86 0.11 0.15", "O 130 (In2Ga) 2.95 -0.35 -0.15", "O 101 (In2Ga2) 2.95 0.59 -0.31", "O 127 (In2Zn) 3.14 -0.45 -0.02", "O 147 (In2Ga) 3.18 -0.25 -0.27", "O 139 (Ga2Zn2) 3.19 0.29 -0.20", "O 168 (Ga3) 3.34 0.56 0.12", "Ga 46 (5 O) 3.72 0.21 0.07", "In 6 (5 O) 3.74 -0.09 0.20", "Ga 45 (4 O) 3.81 -0.07 -0.06", "In 22 (6 O) 3.92 -0.34 -0.07", "Zn 62 (4 O) 3.98 -0.25 -0.02"]}, "initial-state_shifts_in_r²SCAN_of_the_cell's_98_O": {"mean_change_from_the_perfect_film_of_the_11_within_4_Å_eV": 0.0, "greatest_eV": {"here": 0.82, "at_the_same_sites_in_the_perfect_film": 0.89}, "number_over_+0.8_eV": {"here": 2, "at_the_same_sites_in_the_perfect_film": 2}}, "mean_seconds_for_one_hole_on_16_vCPUs,_with_the_last_two_starting_from_r²SCAN's_orbitals": {"the start in PBEsol": 282, "r²SCAN": 389, "LAK": 526, "HSE06": 2485}, "run_times": ["r²SCAN ground state, with core levels and field gradients, in VASP, 2 runs (170 to 171 atoms): 644 to 933 s each on 16 vCPUs (AMD EPYC, Intel Xeon).", "single points with a core hole in r²SCAN, then LAK, then HSE06, in VASP, 3 runs (170 atoms): 3,058 to 4,225 s each on 16 vCPUs (AMD EPYC, Intel Xeon).", "LAK ground state, with core levels and field gradients, in VASP (170 atoms): 1,139 s on 16 vCPUs (AMD EPYC).", "HSE06 ground state, with core levels and field gradients, in VASP (170 atoms): 3,290 s on 16 vCPUs (AMD EPYC)."]}